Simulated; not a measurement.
{"formula": "Ni3P", "space_group": "P4_2/n", "property": "Bader charges", "method": {"name": "r²SCAN, with Bader's analysis of the density", "program": "our DFT code", "known_error": "In our tests on over 100 crystals, our DFT code's and VASP's mean charges of an element differed by 0.01 e in the median, and by about 0.3 e at most, in perchlorates, where our DFT code's match a calculation with all the electrons."}, "notes": ["Sites are numbered by element in the order of the structure's list, and are given only where an element's atoms differ by 0.05 e or more.", "A Bader charge is not an oxidation state: in a salt it's usually smaller, and in an alloy it also counts how the atoms share the space.", "Our own script averages the atoms' charges, and gives any maximum of the density on a bond between two like atoms of a non-metal or metalloid to those atoms.", "Electrons between the atoms, as in an electride, count as an atom's unless the density has a maximum there."], "caution": "The crystal's structure or ground state is in some doubt; see the notes after the results.", "values": {"mean_charges_e": {"Ni": 0.14, "P": -0.41}, "charges_of_unlike_sites_e": {"Ni1": 0.11, "Ni2": 0.2, "Ni3": 0.1}, "mean_basin_volumes_Å3": {"Ni": 10.2, "P": 12.0}}, "structure": {"origin_choice": 2, "cell": {"a": 8.882, "c": 4.325}, "sites": [["Ni", "8g", 0.0252, 0.5762, 0.2467], ["Ni", "8g", 0.1144, 0.2181, 0.0268], ["Ni", "8g", 0.1415, 0.6742, 0.739], ["P", "8g", 0.0359, 0.2038, 0.5232]], "relaxed_in": "r²SCAN", "starting_structure": "a calculated one from the Alexandria database"}, "ground_state": {"method": "r²SCAN", "program": "our DFT code", "energy_above_hull_meV_per_atom": 16, "magnetic_order": "none"}, "notes_on_the_results": {"notes": ["The remaining notes are on the crystal's structure and ground state.", "The crystal lies 16 meV per atom above another structure of this formula, a measured one (COD 9011823) in space group I-4."]}, "run_times": {"this_property": ["Our DFT code, r²SCAN single point with Bader charges (32 atoms, 252 k-points): 60 s on 16 vCPUs (AMD EPYC)."]}}